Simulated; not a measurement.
{"formula": "Mn4RhPd3", "space_group": "Pmmm", "property": "electric field gradients and quadrupole couplings", "method": {"name": "r²SCAN", "program": "our DFT code", "known_error": "In our tests on 74 crystals, none a known magnet or with a U, 83 quadrupole couplings lay typically 10% from the measured ones, but small ones can be far off, and in four salts with nearly degenerate d orbitals Fe's Mössbauer splittings were mostly 1.6 to 3 times too large."}, "notes": ["The gradients are for atoms at rest. Vzz is the tensor's principal value of largest size. A coupling is the size of eQVzz/h, for the isotope's tabulated quadrupole moment Q (Stone, IAEA, INDC(NDS)-0833, 2021). A site's number counts its element's sites in the structure's order.", "The gradients are those of the magnetic state, whose order, uneven filling of the orbitals or slight distortion can give a site a gradient or an asymmetry that the structure's symmetry forbids. Where it makes a site's atoms differ, the largest is given. An NQR line leaves out the hyperfine field of that order, which would split it.", "The remaining notes are on the crystal's structure and ground state.", "r²SCAN can give a metal moments that are too large, or that the real one lacks, and can choose the wrong order.", "r²SCAN's large moments on Mn made several metals' volumes over 5% too large in our tests."], "caution": "Some of these results are doubtful; see the notes after them.", "structure": {"cell": {"a": 2.849, "b": 3.571, "c": 11.421}, "sites": [["Mn", "2q", 0, 0, 0.119], ["Mn", "2q", 0, 0, 0.3731], ["Rh", "1f", 0.5, 0.5, 0], ["Pd", "1h", 0.5, 0.5, 0.5], ["Pd", "2t", 0.5, 0.5, 0.2494]], "relaxed_in": "r²SCAN", "starting_structure": "a calculated one from the Alexandria database"}, "values": {"sites": {"Mn1": {"Vzz_1e21_V_per_m2": -1.35, "asymmetry": 0.04, "Vzz_axis": "along b", "isotope": "55Mn", "quadrupole_coupling_size_MHz": 10.8, "highest_NQR_line_MHz": 3.23}, "Mn2": {"Vzz_1e21_V_per_m2": -1.65, "asymmetry": 0.07, "Vzz_axis": "along b", "isotope": "55Mn", "quadrupole_coupling_size_MHz": 13.1, "highest_NQR_line_MHz": 3.94}, "Rh": {"Vzz_1e21_V_per_m2": 3.08, "asymmetry": 0.32}, "Pd1": {"Vzz_1e21_V_per_m2": 4.89, "asymmetry": 0.12, "isotope": "105Pd", "quadrupole_coupling_size_MHz": 78.0, "highest_NQR_line_MHz": 23.3}, "Pd2": {"Vzz_1e21_V_per_m2": 4.59, "asymmetry": 0.25, "isotope": "105Pd", "quadrupole_coupling_size_MHz": 73.3, "highest_NQR_line_MHz": 21.7}}}, "ground_state": {"method": "r²SCAN", "program": "our DFT code", "energy_above_hull_meV_per_atom": 6, "magnetic_order": "antiferromagnetic"}, "notes_on_the_results": {"notes": ["By Löwdin's projections, Mn1's d orbitals hold 5.46 electrons, and dxy + dx²−y² − (dxz + dyz)/2 − dz² is −0.02, with z along the axis of Vzz; Mn2's d orbitals hold 5.44 electrons, and dxy + dx²−y² − (dxz + dyz)/2 − dz² is −0.02, with z along the axis of Vzz. These counts move charge from anions to cations, so they compare only between sites with like neighbours, and to about 0.03 electron. A positive imbalance makes Vzz more positive, but uneven p orbitals, which aren't counted, often outweigh it.", "The gradient at Pd1 and Pd2 is what is left of large parts that cancel. In our repeats of gradients over 0.3 × 10²¹ V/m² that passed our other checks, our DFT code's and VASP's sizes differed by over a quarter at 3 of 36 sites of Pd and 12 of 55 of Pt.", "At Rh, Pd1 and Pd2, a coarser mesh of k-points may change the gradient by up to a quarter, or by 0.04 × 10²¹ V/m² where it is small.", "The remaining notes are on the crystal's structure and ground state.", "The crystal's relaxation began in space group P4/mmm with 8 atoms in the primitive cell, and didn't keep that symmetry.", "The crystal lies 6 meV per atom above another structure of this formula, one from our own calculations in space group P4/mmm."]}, "run_times": {"this_property": ["Our DFT code, r²SCAN single point with electric field gradients, 2 runs (16 atoms, spin-polarised): 52 s (360 k-points) and 80 s (768 k-points) on 16 vCPUs (AMD EPYC).", "Our DFT code, r²SCAN single point (16 atoms, 360 k-points, spin-polarised): 81 s on 16 vCPUs (Intel Xeon).", "Together these used 57 vCPU-minutes."]}}